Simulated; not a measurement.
{"formula": "LuAgO2", "space_group": "P6_3/mmc", "property": "relaxed structure and formation energy", "method": {"name": "r²SCAN", "program": "dft", "known_error": "On oxides and halides in our tests, it missed measured formation enthalpies by 0.07 eV per atom and volumes by 1% on average. Its competing phases and elements may have used any of our builds. Put on one zero, their energies agreed within 0.13 meV per atom in nine of ten, but about one magnetic run in fifty ended in another state."}, "notes": ["A learned potential took the relaxation's first steps, and DFT finished it. No distortion of lower symmetry was looked for, except any that an order of spins or orbitals brings, so the crystal may be unstable against one.", "The hull is built from a list of measured and predicted phases of these elements, in the same method. Most of those were relaxed by a learned potential and then loosely by DFT, which in a few left the potential's cell as it was.", "In our tests the cohesive energies of 22 transition metals missed by 0.4 eV per atom on average, and a compound carries its elements' errors in proportion.", "The formation energy is relative to fcc Ag, hcp Lu (ferromagnetic in r²SCAN, unlike the real metal; the moments lower that metal by about 25 meV per Lu atom) and O₂ molecules.", "r²SCAN puts Cu's and Ag's filled d levels too high, so such a compound's gap is typically 0.8 to 1.5 eV too narrow, and can close."], "caution": "Some of these results are doubtful; see the notes after them.", "values": {"formation_energy_eV_per_atom": -2.472, "energy_above_hull_meV_per_atom": 0, "cohesive_energy_eV_per_atom": 5.69, "band_gap_eV": 2.53, "gap_is_direct": false, "least_direct_gap_eV": 2.71, "density_g_per_cm3": 8.38, "volume_Å3_per_atom": 15.6, "magnetic_order": "none", "dimensions_of_bonding": 3, "is_polar": false, "nearest_neighbours_Å": {"Ag–O": 2.07, "Lu–O": 2.23}, "neighbours": {"Ag": "2 O at 2.07 Å (180° apart)", "Lu": "6 O at 2.23 Å [LuO₆ octahedron, angles 80 to 100°]", "O": "1 Ag at 2.07 Å and 3 Lu at 2.23 Å"}, "shortest_distances_of_other_pairs_Å": {"Ag–Ag": 3.4, "Lu–Lu": 3.4, "Ag–Lu": 3.68}, "lowest_mixture_of_other_formulas": [{"formula": "Lu2O3", "space_group": "Ia-3", "share_of_atoms": 0.625, "formation_energy_eV_per_atom": -3.86, "structure_is_from": "the Materials Project"}, {"formula": "Ag2O", "space_group": "Pn-3m", "share_of_atoms": 0.375, "formation_energy_eV_per_atom": -0.148, "structure_is_from": "the Materials Project"}], "energy_above_that_mixture_meV_per_atom": -4}, "structure": {"cell": {"a": 3.4, "c": 12.464}, "sites": [["Ag", "2c", "1/3", "2/3", 0.25], ["Lu", "2a", 0, 0, 0], ["O", "4f", "1/3", "2/3", 0.0841]], "relaxed_in": "r²SCAN", "before_relaxation": {"source": "a calculated one from the Open Quantum Materials Database", "space_group": "P6_3/mmc", "cell": {"a": 3.384, "c": 12.441}, "sites": [["Ag", "2c", "1/3", "2/3", 0.25], ["Lu", "2a", 0, 0, 0], ["O", "4f", "1/3", "2/3", 0.083]]}}, "notes_on_the_results": {"notes": ["Through its 6 O, Lu shares edges with 6 Lu. That count leaves out Ag.", "Another structure of this formula, one from the Materials Project in space group R-3m, is level with the crystal, and has nearly the same volume.", "The relaxed crystal is itself among the listed phases, one built by analogy with a form of YAgO₂.", "No moments survive from a start with parallel spins.", "The band gap is indirect, from M to Γ. The least direct gap lies at Γ."]}, "run_times": {"relaxation_and_ground_state": ["The learned potential PET-MAD, first guess at the structure, which DFT may not use (8 atoms): 11 s on 4 vCPUs (AMD EPYC).", "r²SCAN single point, 2 runs (8 atoms): 9 s (363 k-points) and 13 s (98 k-points, spin-polarised) on 4 vCPUs (Intel Xeon).", "r²SCAN relaxation (8 atoms, 98 k-points, 4 steps): 15 s on 4 vCPUs (Intel Xeon).", "r²SCAN single point with band energies, 2 runs (8 atoms, 98 k-points): 7 s (bands at 8 k-points) and 12 s (bands at 58 k-points) on 4 vCPUs (Intel Xeon).", "Together these used 4.5 vCPU-minutes."]}}